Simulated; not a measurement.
{"what": "Modifying a surface, as before an etch: added HCl, on bare β-Si₃N₄(10-10)", "coverage": "1 HCl molecule in the cell, which is 0.8 per nm², or 1/6 for each (1×1) cell of the unreconstructed face", "series": "The coverage changes, through 1, 2, 3, 4, 6 and 9 in the cell.", "method": "Plane-wave PAW DFT in our DFT code, with a smooth cutoff centred on 570 eV, a Γ-centred 2×2 mesh, a dipole correction, and Gaussian smearing of 0.02 eV, extrapolated to zero. Slabs and gases were relaxed in r²SCAN+rVV10. RPBE, rev-vdW-DF2 and HSE06 are single points on the r²SCAN+rVV10 structures and lattice, and of those only rev-vdW-DF2 has dispersion. The cell keeps the untreated lattice, so a modified layer can be strained. Energies have no zero-point, thermal or spin–orbit terms, and none is a barrier. Each slab's energy had a search for lower electronic states, spin-polarised ones included (a lighter one in HSE06). Each gas is the lowest of a few shapes, in each functional's own lowest spin, which needn't be the measured ground state.", "starting_surface": "H₁₂N₄₈Si₃₆, over 132.4 Å². The slab was cut from the bulk crystal, with six planes of Si. Its lowest layers are held at the bulk's places, and their cut bonds are capped with H. Its top was annealed with the learned potential PET-MAD-S 1.6, and r²SCAN+rVV10 then chose among several forms. This is the cleaved face, on which half of the threefold Si atoms have sunk towards a fourth N. It has states in the gap.", "search": "Basin hopping with short anneals, on the learned potentials PET-MAD-XS and PET-MAD-S (1.6), which have no spin, tried 4,670 structures, with the added atoms on the surface, in its bonds and beneath it. The lowest structures with other added elements were also tried here, first on a learned potential. The surface's own atoms could move, but none was added or lost. A structure didn't count if a molecule had come off (but for a hydride that hydrogen bonds hold), if two like added atoms had bonded, if one lay among the held atoms, or if it stood over 6 Å above the starting top. DFT calculated 9 of them and relaxed 8, with PET-MAD-S choosing the optimiser's steps. The lowest in this cell needn't be the real surface's form, nor one that it can reach.", "known_errors": "This surface's values haven't been checked against measurements. On elemental metals, r²SCAN+rVV10 overbound 14 measured adatoms by a mean 12% of their bonds (0.41 eV), and RPBE erred by 5%. Against nine measured enthalpies of reactions among main-group gases, the bare electronic energies were off by a mean 2% (0.16 eV) in r²SCAN+rVV10, 8% in RPBE, 5% in rev-vdW-DF2 and 2% in HSE06. Against four of tungsten's fluorides, which also lack spin–orbit coupling, r²SCAN+rVV10 overbound by a mean 7% (0.9 eV). Removal energies haven't been checked against measurements, and aren't etch rates. They can jump by several eV between coverages, with how well the hole heals. Of about 1,600 whose remaining atoms another calculation also reached, a fifth were over 10% lower with the rest in its lowest known form. RPBE's removal energies can be far below the others'. In one test each on Si, TiN and HfO₂, relaxing the slabs in RPBE at its own volume raised them by 1, 5 and 19% (up to 0.65 eV), which closed under a fifth of that difference. A second search, twice as hard and from another seed, ended over 0.05 eV a cell above or below the first in 3 of 78 plain overlayers, and in 33 of 76 rebuilt layers. Those 33 differed by a median 3% of the mean reaction energy (0.04 eV), and four by over 10%. On the same structures and one k-point, VASP differed from our DFT code by a mean 0.7% in both 173 reaction energies (0.01 eV) and 100 removal energies (0.03 eV). Lower structures can still have been missed. A rebuilt layer's shift of levels depends on the structure that its search ended in, which all the methods share. In 76 such layers a second search moved it by a mean 22% (0.24 eV) in r²SCAN+rVV10, and by up to 2 eV, with a change of sign. It moved 78 plain overlayers' shifts by a mean 4%, and seven of those by 0.05 to 0.5 eV.", "lowest_structure_in_r²SCAN+rVV10": "Back bonds broken in the cell: 1. Added atoms that lie beneath a neighbour, other than H on N, O or a halogen: 0. Still whole: 0 of the 1 HCl.", "reaction_energies_eV (negative is downhill)": [{"reaction": "HCl(g) → HCl(surface, split or whole)", "mean_from_the_starting_surface": {"r²SCAN+rVV10": -4.25, "RPBE": -3.63, "rev-vdW-DF2": -3.98, "HSE06": -4.11}, "methods_on_its_sign": "they agree"}], "the_modified_layer": {"about": "All in r²SCAN+rVV10, as means over each group. For the surface's own atoms, two numbers are the values before and after the modification. Bonds are judged by distance. A back bond joins two of the starting surface's atoms, other than H and terminal groups, and counts as broken once it's 25% longer or another atom has gone into it. ICOHP (more negative for a stronger covalent bond, and not a bond energy) and the bond order ICOBI come from our DFT code's own, still provisional projection, and compare only between bonds of the same elements. Bader's charges are left out where their basins are in doubt. Löwdin's depend on the projection, and show only trends.", "added_atoms": [{"atoms": "1 Cl, bonded to 1 Si", "height_over_those_Å": 2.03, "Bader_charge_e": -0.79, "Löwdin_charge_e": -0.23, "Cl–Si": {"length_Å": 2.038, "ICOHP_eV": -7.88, "ICOBI": 0.89}}, {"atoms": "1 H, bonded to 1 N", "height_over_those_Å": 0.74, "Bader_charge_e": 0.45, "Löwdin_charge_e": 0.35, "H–N": {"length_Å": 1.017, "ICOHP_eV": -8.62, "ICOBI": 0.81}}], "lowest_and_highest_added_atom_over_the_starting_top_Å": [0.69, 2.47], "mean_distance_to_the_nearest_like_added_atom_Å": {"Cl": 11.56, "H": 11.56}, "the_surface's_atoms": [{"atoms": "1 N, bonded to 1 H of the added atoms", "rise_Å": -0.05, "Bader_charge_e": [-2.28, -2.03], "change_of_Löwdin_charge_e": 0.06, "back_bonds_an_atom": {"before": 2.0, "kept": 2.0}, "kept_back_bonds": {"to": "Si", "length_Å": [1.614, 1.695], "ICOHP_eV": [-10.63, -8.66], "ICOBI": [1.145, 0.85]}}, {"atoms": "1 Si, bonded to 1 Cl of the added atoms", "rise_Å": 0.51, "Bader_charge_e": [3.12, 3.19], "change_of_Löwdin_charge_e": -0.1, "back_bonds_an_atom": {"before": 3.0, "kept": 3.0}, "kept_back_bonds": {"to": "N", "length_Å": [1.644, 1.719], "ICOHP_eV": [-9.75, -8.1], "ICOBI": [1.032, 0.793]}}], "broken_back_bonds_in_the_cell": 1}, "levels_eV": {"about": "The edges are the highest filled and lowest empty levels on the mesh, from the vacuum over the top face. The whole slab's are often states of its untreated back, so the upper half's take only levels with a third or more of their weight above about the starting slab's middle, and can jump by 1 eV or more as a level crosses that share. They are a thin slab's, which may be surface states, and aren't the bulk's ionisation energy or electron affinity.", "edges": {"r²SCAN+rVV10": {"before": {"whole_slab": [-5.14, -3.24], "upper_half": [-5.14, -3.24]}, "after": {"whole_slab": [-5.25, -3.14], "upper_half": [-5.25, -3.14]}}, "HSE06": {"before": {"whole_slab": [-5.7, -2.94], "upper_half": [-5.7, -2.94]}, "after": {"whole_slab": [-5.82, -2.86], "upper_half": [-5.82, -2.86]}}}, "rise_of_the_vacuum_level_over_the_held_atoms'_potential": {"r²SCAN+rVV10": -0.15, "RPBE": -0.13, "rev-vdW-DF2": -0.15, "HSE06": -0.15}}, "other_structures": {"others_that_r²SCAN+rVV10_relaxed_to_within_0.01_to_0.2_eV_a_cell": 4}, "structure": {"about": "Relaxed in r²SCAN+rVV10, in Cartesian Å, and without its 36 deepest atoms.", "cell": [[11.558, 0.0, 0.0], [-1.572, 11.451, 0.0], [0.0, 0.0, 26.0]], "added": ["Cl 10.00 1.44 10.85", "H 2.53 2.88 9.06"], "others": ["Si 10.08 1.62 8.82", "N 9.24 7.19 8.39", "N 7.02 9.16 8.39", "N 4.17 1.55 8.39", "N 4.83 11.11 8.37", "N -0.06 5.27 8.36", "N 0.19 1.33 8.36", "N 2.99 8.98 8.35", "N 0.81 10.86 8.34", "N 5.22 7.02 8.34", "N 7.37 5.13 8.33", "N 9.61 3.19 8.33", "N 2.06 3.40 8.33", "Si 5.76 5.47 8.32", "Si 1.38 9.30 8.27", "Si -0.81 11.24 8.17", "N 4.68 4.26 8.08", "N 0.31 8.09 8.04", "N 9.10 0.49 8.04", "N 9.69 10.00 8.02", "N 6.94 2.42 7.92", "N 2.58 6.27 7.88", "Si 8.07 3.65 7.88", "Si 3.70 7.54 7.80", "Si 7.95 10.28 7.69", "Si 10.14 8.32 7.68", "Si 5.20 2.59 7.67", "Si 7.41 0.73 7.67", "Si 0.81 6.43 7.65", "Si 3.02 4.60 7.63", "Si 10.62 4.30 7.41", "Si 3.98 10.16 7.40", "Si 6.26 8.16 7.39", "Si 8.36 6.29 7.38", "Si 3.40 0.56 7.35", "Si 1.12 2.41 7.31", "N 4.74 8.74 6.48", "N 9.17 4.95 6.45", "N 2.08 1.26 6.39", "N 2.73 10.86 6.37", "N 7.14 7.04 6.36", "N 0.00 3.26 6.34", "N 10.08 8.24 5.92", "N 2.89 4.42 5.92", "N 7.87 10.14 5.92", "N 5.07 2.52 5.92", "N 7.26 0.59 5.91", "N 0.70 6.35 5.90", "Si 6.14 1.52 5.00", "Si 6.75 11.06 5.00", "Si 3.95 3.42 5.00", "Si 8.94 9.15 5.00", "Si -0.43 7.24 5.00", "Si 1.76 5.33 5.00", "Si 2.61 10.73 4.63", "Si 4.80 8.82 4.63", "Si 2.00 1.19 4.63", "Si 6.99 6.91 4.63", "Si 9.18 5.00 4.63", "Si -0.19 3.10 4.63"]}, "beyond_DFT": {"method": "The RPA is exact exchange and the random-phase approximation's correlation on PBEsol's orbitals, in our DFT code, as single points without spin on the r²SCAN+rVV10 structures, and rSE adds renormalised single excitations. The slabs have one shifted k-point, or 2×2 where that needed a large correction, and 10 Å or more of vacuum, and the response a cutoff of 200 eV, with our DFT code's own corrections for the mesh and that cutoff. A 2×2 mesh moved three such energies by at most 2%, and six with large corrections by 1 to 22% (about 0.02 eV at most). 400 eV moved three on Si(100) by about 1%. These values haven't been checked against measurements.", "k_mesh": "1×1", "reaction": "HCl(g) → HCl(surface, split or whole)", "mean_from_the_starting_surface_eV": {"RPA": -4.06, "RPA+rSE": -3.98}}, "run_times": ["r²SCAN+rVV10 relaxation of the starting surface in our DFT code, with other functionals' single points (96 atoms): 328 s on 16 vCPUs (AMD EPYC).", "r²SCAN+rVV10 relaxations of a gas in our DFT code, with other functionals' single points (2 atoms): 291 s on 8 vCPUs (AMD EPYC).", "relaxations with the treatment undone, on the learned potential PET-MAD-S (1.6): 25 s on 16 vCPUs (AMD EPYC 9755).", "HSE06 single points in our DFT code, from r²SCAN+rVV10's states, 2 runs (96 to 98 atoms): 462 to 635 s each on 32 vCPUs (Intel Xeon).", "basin hopping on the learned potentials PET-MAD-XS and PET-MAD-S (1.6), 2 runs (98 atoms): 1,345 to 1,400 s each on 16 vCPUs (AMD EPYC).", "r²SCAN+rVV10 relaxations of a coverage's candidates in our DFT code, with other functionals' single points (98 atoms): 1,610 s on 16 vCPUs (Intel Xeon).", "relaxations with a learned potential, and not DFT, 2 runs (98 atoms): 1 to 2 s each on one shared H100.", "a look for atoms to remove, on the learned potential PET-MAD-S (1.6): 4 s on 16 vCPUs (Intel Xeon).", "the RPA on PBEsol's orbitals, in our DFT code, 3 runs (2 to 98 atoms): 12 to 44 s each on one H100."]}